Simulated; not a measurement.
{"formula": "Sr2LuSbO6", "space_group": "R-3", "property": "refractive index and optical absorption", "method": {"name": "r²SCAN by independent particles, moved to HSE06's gap, without excitons, local fields, phonons or spin–orbit coupling", "program": "dft", "known_error": "In our tests on 54 crystals with direct gaps over 1.2 eV, it missed the refractive index measured below the gap by 3% on average, while Abbe numbers were about a quarter too high, and absorption near the edge was often only half the measured."}, "notes": ["If p, d or f levels of Sb form a band edge, spin–orbit coupling mixes them, which can shrink the spread between polarisations.", "r²SCAN puts lutetium's filled 4f level too high, so it may form the valence top here or mix into it, where a real crystal's doesn't.", "The remaining notes are on the crystal's structure and ground state.", "The gap in r²SCAN is typically 20 to 30% too narrow, by our tests.", "With spin–orbit coupling a gap in r²SCAN is usually too narrow, so it needn't be nearer the real one than the gap without."], "structure": {"cell": {"a": 5.82, "c": 14.072}, "sites": [["Sr", "6c", 0, 0, 0.2524], ["Lu", "3a", 0, 0, 0], ["Sb", "3b", 0, 0, 0.5], ["O", "18f", 0.0187, 0.4458, 0.2473]], "relaxed_in": "r²SCAN", "starting_structure": "a calculated one, made by putting other elements into a structure from the Materials Project or the Crystallography Open Database and relaxing it with the learned potential PET-OMat"}, "values": {"refractive_index_at_long_wavelengths": 1.88, "electronic_permittivity": 3.55, "refractive_index_at_589_nm": 1.91, "refractive_index_at_589_nm_by_polarisation": {"across c": 1.92, "along c": 1.9}, "birefringence_at_long_wavelengths": 0.021, "birefringence_at_589_nm": 0.022, "abbe_number": 49, "onset_of_direct_absorption_at_1_per_μm_eV": 5.76, "onset_above_band_gap_eV": 0.22, "onset_of_direct_absorption_at_10_per_μm_eV": 6.39, "direct_absorption_at_589_nm_per_μm": 0, "efficiency_of_an_ideal_solar_cell_0.5_μm_thick_by_direct_absorption_percent": 0.0}, "ground_state": {"method": "r²SCAN", "program": "dft", "energy_above_hull_meV_per_atom": 0, "magnetic_order": "none"}, "notes_on_the_results": {"notes": ["Every transition is moved up by 1.07 eV, which makes the least direct gap 5.71 eV, as in HSE06. The band gap in HSE06 is 5.54 eV, and without phonons nothing is absorbed between the two.", "The transition across r²SCAN's least direct gap, at Γ, is allowed: its Kane energy 2|p|²/m is 2.35 eV, as a mean over polarisations (0.00 across c and 7.0 along c). Another strong transition lies only 0.10 eV higher, and isn't counted.", "Some polarisation reaches 1 per μm at 5.71 eV, and at 5.81 eV all of them do, a spread of 0.10 eV. By axis, it is first reached at 5.81 eV across c and 5.71 eV along c.", "Up to 13 eV, the mean ε₂, smoothed by 0.1 eV, has peaks of 1.9 at 6.8 eV, 5.0 at 8.8 eV and 5.0 at 10.4 eV.", "The onsets share the error of HSE06's gap. In our tests on crystals other than halides to which it gave 4 to 6 eV, HSE06 missed 14 measured band gaps by 0.4 eV on average, nearly always too narrow, and 28 edges of absorption by as much, either way."]}, "run_times": {"this_property": ["HSE06 single point with band energies (10 atoms, 50 k-points, bands at 4 k-points): 16 s on 16 vCPUs (Intel Xeon).", "r²SCAN single point with independent-particle optics (10 atoms, 5×5×5 k-mesh, 94 bands, k·p interpolation between the k-points): 54 s on 4 vCPUs (Intel Xeon).", "r²SCAN single point with independent-particle optics (10 atoms, 5×5×5 k-mesh, 1 k-point for the optics, 35 empty bands): 8 s on 4 vCPUs (AMD EPYC).", "Together these used 8.4 vCPU-minutes."]}}